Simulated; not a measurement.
{"formula": "Sc4ZnSnN2", "space_group": "P-6m2", "property": "magnetic ground state among collinear orders", "method": {"name": "r²SCAN", "program": "dft", "known_error": "On metals with no moment on V to Ni or in an f shell in our tests, it told rightly whether a magnet has a net moment or is an antiferromagnet in 4 of 7, gave moments to 7 of 18 that have no magnetic order, and made weak magnets' moments several times too large. Its competing phases and elements may have used any of our builds. Put on one zero, their energies agreed within 0.13 meV per atom in nine of ten, but about one magnetic run in fifty ended in another state."}, "notes": ["The values leave out spin–orbit coupling."], "values": {"magnetic_order": "none", "kind_of_order_is_decided_in_this_method": true, "net_moment_μB_per_formula_unit": 0.0}, "structure": {"cell": {"a": 3.261, "c": 14.204}, "sites": [["Sc", "2g", 0, 0, 0.328], ["Sc", "2h", "1/3", "2/3", 0.1574], ["Zn", "1a", 0, 0, 0], ["Sn", "1d", "1/3", "2/3", 0.5], ["N", "2i", "2/3", "1/3", 0.2475]], "relaxed_in": "r²SCAN", "starting_structure": "a calculated one from the Open Quantum Materials Database"}, "ground_state": {"method": "r²SCAN", "program": "dft", "energy_above_hull_meV_per_atom": 137}, "notes_on_the_results": {"notes": ["Weak moments appear on a coarse mesh of k-points, but the finest leaves only a net 0.20 μB in its cell of 8 atoms, which counts as a trace."]}}